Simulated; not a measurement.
{"property": "binding of a point defect to a dislocation", "host": "C", "host_structure": "diamond-cubic", "dislocation": "Lomer edge dislocation", "burgers_vector": "1/2⟨110⟩, 2.52 Å long", "line": "⟨110⟩", "glide_plane": "{001}", "form": "5/7 ring (rings as seen along the line)", "defect": "S in place of C", "series": ["Substitutes for C, and its vacancy, at the Lomer edge dislocation in diamond, by defect", "S in place of C at the dislocations of diamond, by dislocation", "Substitutional S at the Lomer edge dislocation in diamond-cubic elements, by host"], "definition": "The defect's energy in the perfect crystal less that at its best place found at the core, each over the same cell without it, so that a positive value means attraction. The defect is defined by the atoms added and removed, and may take any shape. The main value has the Fermi level at the middle of each method's own gap, and on each side the charge that HSE06 makes stable there, among those found. The cores' own bands keep their filling.", "cell": "A periodic cell of 560 atoms, 10.1 Å long along the line, has two straight dislocations of opposite sign. Each lies 12 Å from the nearest other, and the cell was strained to cancel its mean stress, except along the line. One dislocation takes the defect.", "method": "Plane-wave PAW DFT in our DFT code, at 0 K, with no vibrations or spin–orbit coupling. Every run has a cutoff of 330 eV (the middle of its fade, and below the program's default for many elements) and Gaussian smearing of 0.01 eV. r²SCAN relaxed the structures, at its own lattice. The values in HSE06 and a dielectric-dependent r²SCAN hybrid (17.3% exact exchange, which is 1/ε∞ in r²SCAN) are single points on those. Each supercell's energy follows our DFT code's search for lower electronic states, magnetic ones included. The reference is a perfect supercell of 576 atoms with the same length along the line. Forces are under 0.02 eV/Å, at the k-point (¼, ¼, ¼). Charged cells have Kumagai and Oba's correction, with r²SCAN's static permittivity (a mean of 5.8), and the two cells are aligned by the potential at the atoms farthest from the cores. A charge counts only where our own test finds its carriers bound to the defect, and not spread through the cell or along a core. A carrier that only a hybrid's own relaxation would trap is missed.", "search": "At the core the learned potential PET-MAD made 57 relaxations, from unlike sites and from random leaps. At each charge of the main search another learned potential relaxed 36 starts. DFT relaxed 7 structures: the lowest of those and some sites picked for their strain or bonding, and at other charges its own lowest. The perfect crystal was searched likewise, with 11 in DFT.", "known_errors": "This kind of calculation missed its small check against measurements. In Si, r²SCAN binds neutral O 44% and neutral B 90% more strongly than measured, and neutral Au 53% more weakly, though measurements average over sites. A weaker check of sites, mostly against images of nitride alloys, passed with 9 of 10: in eight cases in GaN, AlN and diamond (four from one experiment) r²SCAN puts the solute on the observed side of the core, as its size alone would, and in GaN it picks the dislocation that gathers more Al, but not the one that gathers more Mg. Binding energies in other hosts, and the charge levels, are unchecked. In 15 repeats, a cell with 1.8 times the atoms changed r²SCAN's binding by 0.025 eV (3%) on average, and by up to 0.08 eV (20%) for a charged dopant in GaAs. In 5, a longer line changed it by 0.016 eV (1%) on average. In 29 random cases, two searches from different seeds, one twice as wide and neither with exchanges of atoms, gave main values within 0.05 eV in 25. For a vacancy and an interstitial in SiC they differed by 0.6 and 0.7 eV (19 and 66%). In 6 cases the energy at some charge differed by over 0.1 eV, so the other charges and the levels are less sure. On 67 bindings in 14 semiconductors, r²SCAN in VASP differed by 0.024 eV (2%) on average, and at most by 0.18 eV (43%), for Cu in InP. That leaves out five in which VASP ended in another spin state, and those in which it gave no value. In 58 tests of r²SCAN, PBEsol and RPBE on small cells, these settings gave forces within 0.5% of those at 600 eV with the default cores.", "doubts": ["Some of these results are doubtful; see the notes after them."], "charge": {"at_the_core": 0, "in_the_perfect_crystal": 1}, "binding_energy_eV": {"r²SCAN": 5.86, "HSE06": 5.84, "dielectric-dependent r²SCAN hybrid": 5.87}, "agreement": "All find attraction. They span 0.03 eV, or 1% of their mean size.", "by_charge": {"+2": {"r²SCAN at the core": "4 C at 1.77–2.03 Å, 0.0 μB", "r²SCAN in the perfect crystal": "4 C at 1.70 Å, 0.0 μB", "binding_eV": {"r²SCAN": 3.41, "HSE06": 3.25}}, "+1": {"r²SCAN at the core": "4 C at 1.79–2.07 Å, 1.0 μB", "r²SCAN in the perfect crystal": "4 C at 1.69–1.81 Å, 1.0 μB", "binding_eV": {"r²SCAN": 5.17, "HSE06": 5.17}}, "0": {"r²SCAN at the core": "4 C at 1.82–1.96 Å, 0.0 μB", "r²SCAN in the perfect crystal": "4 C at 1.72–1.74 Å, 0.0 μB", "binding_eV": {"r²SCAN": 6.86, "HSE06": 6.86}}, "−1": {"r²SCAN at the core": "4 C at 1.88–2.03 Å, 1.0 μB", "r²SCAN in the perfect crystal": "4 C at 1.71–1.81 Å, 1.0 μB", "binding_eV": {"r²SCAN": 8.11, "HSE06": 8.24}}, "−2": {"r²SCAN at the core": "4 C at 1.86–2.22 Å, 0.0 μB, but not stable while the clean core is neutral, so the core itself may hold these carriers", "r²SCAN in the perfect crystal": "leaves electrons in a band"}}, "charge_levels": {"about": "Transitions between the charges that count, in eV above the perfect crystal's valence edge, so with no shallow, hydrogen-like ones. HSE06 has only the charges that r²SCAN makes stable, or nearly so, in or near its gap, at the core or in the crystal. The core's are given only within the window in which the clean core stays neutral, as judged by the clean array's bands and by opening a bond to trap two carriers.", "r²SCAN": {"crystal's_gap": 4.38, "in_the_perfect_crystal": {"+2/+1": 1.86, "+1/0": 3.19}, "window": [0.05, 3.5], "at_the_core": {"+2/+1": 0.1, "+1/0": 1.49, "0/−1": 3.16}, "binding_eV_with_the_Fermi_level_at_the_window's_ends": [3.41, 7.2]}, "HSE06": {"crystal's_gap": 5.29, "in_the_perfect_crystal": {"+2/+1": 2.43, "+1/0": 3.66, "0/−1": 5.24}, "window": [0.03, 4.49], "at_the_core": {"+2/+1": 0.51, "+1/0": 1.97, "0/−1": 3.85}, "binding_eV_with_the_Fermi_level_at_the_window's_ends": [3.25, 7.49]}}, "by_place": {"about": "r²SCAN's binding at each unlike place that it relaxed, with the charge 0 there and in the perfect crystal. ", "columns": ["x from the core's middle (Å)", "y", "the clean site's volume (% over the crystal's)", "nearest atoms", "binding (eV)"], "rows": [[0.0, -1.2, 29.4, "4 C at 1.82–1.96 Å", 6.86], [6.2, -4.4, 0.6, "4 C at 1.74 Å", 0.95, "between the dislocations"], [0.0, 3.4, -14.0, "4 C at 1.66 Å", -1.15]]}, "structures_in_r²SCAN": {"about": "Of the main states. Atoms are given in Å from the guest, with z along the line, and at the core y normal to {001}. The crystal's nearest neighbours are 1.54 Å apart. A Löwdin charge depends on its basis, and suits only a comparison of the two places.", "clean_core": {"period_ang": 2.52, "in_5.03_ang_of_line": {"rings_of_3_4_5_or_7_atoms": {"5": 4, "7": 4}, "atoms_without_their_four_usual_neighbours": {}}, "shortest_and_longest_bonds_ang": {"C–C": [1.44, 1.79]}, "least_and_greatest_bond_angle_deg": [98, 129]}, "at_the_core": {"ang_from_the_core's_middle": 1.2, "side": "away from the extra half-plane (stretched)", "clean_site's_Voronoi_volume_percent_over_the_crystal's": 29.4, "clean_site's_neighbours": {"C": 4}, "electron's_potential_energy_at_the_clean_site_over_the_far_atoms'_eV": -0.71, "nearest_atoms": "4 C at 1.82–1.96 Å", "ang_off_its_site": 0.31, "host_atoms_that_moved_over_0.3_bonds": 0, "Lowdin_charge_e": 0.84, "moment_added_to_the_cell_muB": 0.0, "atoms": ["S 0.00 0.00 0.00", "C 0.00 -1.24 1.33", "C 0.00 -1.24 -1.33", "C 1.86 0.60 0.00", "C -1.86 0.60 0.00", "C 0.00 -0.30 2.54", "C 0.00 -0.30 -2.54", "C -1.83 1.47 1.26", "C 1.83 1.47 1.26", "C 1.83 1.47 -1.26", "C -1.83 1.47 -1.26"]}, "in_the_perfect_crystal": {"nearest_atoms": "4 C at 1.69–1.81 Å", "ang_off_its_site": 0.15, "host_atoms_that_moved_over_0.3_bonds": 0, "Lowdin_charge_e": 1.29, "moment_added_to_the_cell_muB": 1.0, "guest's_Hirshfeld_moment_muB": 0.34, "charge_correction_eV": 0.2, "atoms": ["S 0.00 0.00 0.00", "C -1.55 -0.64 0.15", "C 0.08 1.68 0.15", "C 0.91 -0.64 -1.27", "C 0.86 -0.61 1.48", "C 0.08 -0.06 -2.44", "C -2.16 -0.06 -1.15", "C -0.66 2.05 -1.15", "C -1.42 -2.15 0.13", "C 1.55 2.05 0.13", "C -2.16 -0.06 1.41", "C -0.67 2.05 1.41", "C 0.82 -2.15 -1.16", "C 2.30 -0.06 -1.16", "C 0.07 -0.05 2.66", "C 0.81 -2.13 1.39", "C 2.28 -0.05 1.39"]}}, "notes_on_the_results": {"doubts": ["So whatever happens over about 5 Å from a core may owe more to the cell than to a lone dislocation."]}, "run_times": ["r²SCAN relaxation of the host alone in the dipole's cell, with a search for lower electronic states, in our DFT code (560 atoms): 339 s on 8 vCPUs (AMD EPYC).", "a search of a defect's sites and shapes, with the learned potential PET-MAD, 2 runs (560 to 576 atoms): 410 to 457 s each on 16 vCPUs (AMD EPYC).", "r²SCAN relaxation of the defect in the dipole's cell, with a search for lower electronic states, in our DFT code, 7 runs (560 atoms): 14 to 28 s each on one H100.", "relaxations with a learned potential, and not DFT, 10 runs (560 to 576 atoms): 6 to 18 s each on one shared H100.", "r²SCAN relaxation of the host after the guest has left, in the dipole's cell, with a search for lower electronic states, in our DFT code (560 atoms): 15 s on one H100.", "HSE06 single point of the defect in the dipole's cell, with a search for lower electronic states, in our DFT code, 5 runs (560 atoms): 23 to 25 s each on one H100.", "HSE06 single point of the host alone in the dipole's cell, with a search for lower electronic states, in our DFT code (560 atoms): 21 s on one H200.", "r²SCAN relaxation of carriers that the clean core traps, in the dipole's cell, with a search for lower electronic states, in our DFT code, 2 runs (560 atoms): 445 to 2,390 s each on 8 vCPUs (AMD EPYC).", "dielectric-dependent r²SCAN hybrid single point of the defect in the dipole's cell, with a search for lower electronic states, in our DFT code (560 atoms): 28 s on one H100.", "dielectric-dependent r²SCAN hybrid single point of the host alone in the dipole's cell, with a search for lower electronic states, in our DFT code (560 atoms): 33 s on one H200.", "r²SCAN relaxation of the host alone in the perfect supercell, with a search for lower electronic states, in our DFT code (576 atoms): 261 s on 8 vCPUs (AMD EPYC).", "r²SCAN relaxation of the defect in the perfect supercell, with a search for lower electronic states, in our DFT code, 11 runs (576 atoms): 14 to 47 s each on one H100.", "HSE06 single point of the defect in the perfect supercell, with a search for lower electronic states, in our DFT code, 4 runs (576 atoms): 22 to 26 s each on one H100.", "HSE06 single point of the host alone in the perfect supercell, with a search for lower electronic states, in our DFT code (576 atoms): 25 s on one H200.", "dielectric-dependent r²SCAN hybrid single point of the defect in the perfect supercell, with a search for lower electronic states, in our DFT code (576 atoms): 30 s on one H100.", "dielectric-dependent r²SCAN hybrid single point of the host alone in the perfect supercell, with a search for lower electronic states, in our DFT code (576 atoms): 42 s on one H200."]}